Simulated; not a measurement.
{"material": "amorphous SiO₂/largely crystalline HfO₂ with an oxide layer of 75% Ho and 25% Ge", "family": "dipole layers between amorphous silica and largely crystalline hafnia", "design": {"dopant": "Ho", "codopant": "Ge", "share": 25}, "added_cations_1e14_per_cm2": {"Ge": 1.81, "Ho": 5.44}, "method": "Learned potentials made this structure. NEP89 quenched the two films, and PET-MAD relaxed them, and then, with every mass set to 25 u, melted the middle of the stack at 5000 K, held it at 3200 K for 4.5 ps, cooled it to 1400 K in 9 ps and then to 100 K, and relaxed it. r²SCAN in our DFT code at 500 eV (PAW, Γ point, dipole correction) then relaxed it for up to 12 steps, towards 0.12 eV/Å. Atoms tagged 0 stayed where the potentials put them, and those tagged 2 moved as one body. The undoped stacks' and crystalline oxides' values were calculated beforehand in our DFT code, with the same PAW files. A threshold shift is the vacuum step of a blank, which is the same stack with a layer of HfO₂, less this stack's. The learned potential is poor for open 4f shells, so it melted Y in place of Ho, and only the DFT relaxation tells the two apart. There Ho is trivalent, with its 4f electrons held in the core, so their levels are left out of the gap.", "check_against_measurements": "This method missed its check: for six elements, differences between mean shifts were 0.32 V off, where 0.25 was allowed and predicting no change gives 0.44. That supports a large change's direction, and not its size. The other quantities are unchecked. No measured shift was compared for Ge. No measured shift was compared for Ho.", "limits": "There is no silicon channel, gate metal or fixed charge, and the layer was put at the interface by hand. The potentials have no explicit long-range electrostatics. PET-MAD's energies favour large dipoles more than r²SCAN's do, so it probably exaggerates differences between layers. The slab's free faces can set its gap. The melt's height is fixed by an assumed volume for each oxide, which the added thickness mostly repeats.", "note": "This is one small glass. Its step scatters from glass to glass by 0.6 to 1.2 V, depending on the layer, so only the mean of many is a prediction. A state's shares are as our DFT code divides it among the atoms, and another division would give other shares.", "caution": "Some of these results are doubtful; see the notes after them.", "zero_of_the_shifts": "The blank only adds HfO₂ to HfO₂, which should shift nothing, yet its vacuum step lies 0.26 ± 0.05 V from that of the stack with no layer, for an unknown cause. So the zero of these shifts is unsure by about that much, and those from the blank were mostly more negative than the measured ones.", "threshold_shift_of_all_cells_V": {"mean": -0.332, "standard_error": 0.077, "cells": 127, "mean_from_the_stack_with_no_layer": -0.067}, "r2SCAN": {"vacuum_step_hafnia_less_silica_eV": -1.042, "slab_gap_eV": 4.232, "highest_filled_state_shares": {"Si": 0.0, "O": 0.95, "Hf": 0.05, "Ge": 0.0, "Ho": 0.0}, "lowest_empty_state_shares": {"Si": 0.0, "O": 0.4, "Hf": 0.59, "Ge": 0.0, "Ho": 0.0}, "threshold_shift_V": -0.563, "largest_force_left_eV_per_angstrom": 0.113, "dopants": {"Ge": {"effective_coordination_number": 3.94, "oxygen_bond_angstrom": 1.751, "share_of_its_oxygens_on_Si": 0.12, "share_of_its_oxygens_on_Hf": 0.5}, "Ho": {"effective_coordination_number": 5.05, "oxygen_bond_angstrom": 2.237, "share_of_its_oxygens_on_Si": 0.52, "share_of_its_oxygens_on_Hf": 0.38}}, "Si_O_Si_bridges": 39, "oxygens_on_one_Si": 19, "O_O_bonds": 0}, "structure_from_the_learned_potentials": {"cell_angstrom": [10.5, 10.5, 29.0], "elements": "Si Si O O Si O O Si O Si Si Si O O O O Si Si O O O O Si O O O O O Si O Si O O O O O Si O Si O Si O O O O O O O O O Si O Si Si Si Si O Si O O O O O Si Si O O O O O O Si O Hf O Hf O O O O O O O O O Hf O Hf Hf O O O O O O Hf Hf O Hf Hf O O O O O O Hf Hf O Hf Hf Hf O O Hf O Hf O O Hf O Hf O O Hf Hf O Hf O O O O O O Hf O O O O Hf O Hf O O O O Ge O Ho O O Ho Ho O Ho O O O Ho O O O Ho O Ge", "tags": "011000010001101000101101010110100101011010111000000101110001111011010101222121111121211212211212111121122221112122212222222212112221112211221111111111111111111111111", "positions_angstrom": [[4.136, 7.156, 6.312], [0.888, 0.217, 18.963], [5.885, 7.378, 16.214], [8.192, 3.64, 8.63], [0.783, 10.255, 5.964], [3.46, 0.611, 8.996], [5.888, 6.121, 8.531], [3.964, 6.49, 11.59], [10.328, 5.417, 7.909], [1.398, 2.364, 6.458], [1.23, 7.497, 5.883], [10.054, 5.885, 16.608], [9.319, 9.665, 11.638], [1.045, 3.868, 6.034], [2.6, 2.754, 10.129], [9.166, 0.664, 8.829], [3.33, 0.616, 7.389], [4.938, 7.411, 8.927], [2.553, 7.275, 11.994], [4.761, 0.127, 6.849], [7.492, 0.913, 18.531], [4.802, 6.296, 12.899], [5.347, 4.935, 7.509], [6.475, 5.003, 11.234], [4.253, 4.158, 8.418], [7.982, 5.62, 13.279], [7.31, 9.97, 7.065], [1.225, 6.274, 9.896], [9.346, 8.187, 11.041], [4.71, 5.647, 6.193], [8.705, 3.486, 10.144], [0.608, 2.029, 7.839], [0.932, 1.259, 5.329], [1.094, 0.61, 10.072], [3.703, 7.352, 7.871], [5.021, 2.93, 10.697], [5.804, 9.42, 7.133], [5.991, 3.129, 13.159], [7.81, 5.829, 11.689], [8.168, 1.87, 6.684], [0.014, 1.454, 9.231], [9.794, 10.191, 6.56], [10.247, 4.684, 15.504], [7.595, 2.669, 11.009], [1.223, 5.038, 12.356], [0.265, 6.257, 5.44], [1.03, 7.616, 7.512], [5.348, 8.243, 6.065], [2.071, 10.156, 6.982], [5.714, 8.797, 8.637], [7.937, 3.423, 7.057], [10.084, 2.666, 10.236], [8.584, 0.428, 7.307], [2.642, 1.105, 10.346], [3.84, 3.778, 9.947], [1.204, 6.406, 11.531], [6.418, 3.913, 6.88], [10.377, 4.962, 6.347], [2.784, 7.264, 5.455], [5.065, 8.879, 14.185], [3.586, 5.102, 10.828], [9.003, 4.879, 10.976], [4.607, 7.469, 10.482], [0.256, 6.779, 8.678], [6.272, 3.41, 11.567], [7.909, 7.355, 11.213], [2.973, 2.084, 6.759], [9.728, 7.818, 9.442], [0.846, 8.879, 5.113], [10.41, 7.293, 11.943], [8.918, 4.305, 6.102], [6.009, 8.868, 15.457], [3.56, 0.26, 23.823], [10.18, 7.258, 22.36], [6.046, 2.008, 22.06], [0.642, 5.455, 19.701], [6.044, 5.507, 22.067], [4.667, 7.326, 20.147], [0.856, 2.437, 13.984], [8.994, 3.012, 17.587], [3.56, 0.778, 14.892], [0.009, 7.332, 16.057], [0.795, 9.006, 22.067], [2.204, 4.094, 19.883], [0.792, 5.508, 22.073], [3.546, 10.485, 16.772], [0.81, 9.667, 14.07], [2.267, 2.009, 23.451], [5.778, 1.896, 19.101], [8.808, 3.757, 23.828], [8.769, 2.013, 21.864], [1.463, 0.21, 17.323], [9.912, 0.251, 20.033], [3.522, 2.015, 21.868], [6.902, 1.458, 15.483], [10.18, 3.758, 22.356], [2.846, 2.189, 19.906], [9.414, 9.5, 17.585], [9.059, 2.259, 19.478], [7.314, 4.393, 17.679], [6.045, 9.007, 22.064], [7.313, 8.466, 19.052], [5.504, 3.257, 17.423], [3.52, 9.006, 21.871], [3.558, 3.757, 23.826], [8.766, 5.507, 21.871], [2.266, 5.506, 23.456], [2.801, 8.659, 19.911], [4.364, 4.352, 15.029], [0.538, 9.249, 16.026], [2.266, 9.006, 23.455], [7.97, 0.171, 16.611], [8.808, 0.26, 23.818], [8.807, 7.258, 23.83], [7.515, 9.006, 23.452], [9.995, 7.114, 20.203], [10.183, 0.258, 22.351], [6.367, 3.756, 23.877], [3.517, 5.507, 21.87], [7.517, 2.009, 23.448], [3.557, 7.257, 23.824], [4.933, 0.258, 22.353], [6.37, 0.26, 23.877], [1.117, 3.756, 23.883], [3.934, 5.395, 19.632], [7.515, 5.506, 23.454], [3.874, 8.941, 18.299], [5.695, 7.764, 18.316], [1.12, 0.259, 23.878], [1.117, 7.26, 23.887], [6.367, 7.258, 23.88], [2.146, 0.258, 20.067], [10.009, 3.851, 20.262], [4.933, 0.563, 20.285], [4.929, 3.757, 22.352], [8.769, 9.004, 21.869], [4.649, 3.481, 20.143], [7.282, 3.319, 19.47], [0.795, 2.01, 22.064], [4.93, 7.256, 22.354], [0.695, 1.916, 18.818], [9.2, 8.808, 19.503], [8.676, 2.547, 13.597], [0.901, 9.009, 19.051], [7.177, 4.218, 15.548], [9.722, 0.652, 15.642], [3.982, 3.912, 16.684], [3.024, 0.675, 11.863], [10.019, 4.337, 13.409], [0.531, 5.33, 17.789], [7.585, 9.199, 15.281], [3.04, 9.497, 13.599], [5.982, 5.841, 14.534], [8.561, 5.908, 17.269], [0.383, 2.605, 16.419], [2.553, 2.973, 16.224], [2.249, 6.728, 19.811], [3.801, 1.56, 18.22], [9.93, 0.608, 13.297], [5.62, 9.876, 16.731], [3.497, 5.217, 17.711], [2.574, 8.989, 15.82], [3.013, 2.652, 13.991], [5.957, 5.767, 18.534], [7.199, 2.802, 14.488]]}, "structure_after_r2SCAN": {"cell_angstrom": [10.5, 10.5, 29.0], "elements": "Si Si O O Si O O Si O Si Si Si O O O O Si Si O O O O Si O O O O O Si O Si O O O O O Si O Si O Si O O O O O O O O O Si O Si Si Si Si O Si O O O O O Si Si O O O O O O Si O Hf O Hf O O O O O O O O O Hf O Hf Hf O O O O O O Hf Hf O Hf Hf O O O O O O Hf Hf O Hf Hf Hf O O Hf O Hf O O Hf O Hf O O Hf Hf O Hf O O O O O O Hf O O O O Hf O Hf O O O O Ge O Ho O O Ho Ho O Ho O O O Ho O O O Ho O Ge", "tags": "011000010001101000101101010110100101011010111000000101110001111011010101222121111121211212211212111121122221112122212222222212112221112211221111111111111111111111111", "positions_angstrom": [[4.136, 7.156, 6.312], [0.806, -0.298, 18.532], [5.764, 7.001, 15.802], [8.192, 3.64, 8.63], [0.783, 10.255, 5.964], [3.46, 0.611, 8.996], [5.888, 6.121, 8.531], [3.94, 6.397, 11.548], [10.328, 5.417, 7.909], [1.398, 2.364, 6.458], [1.23, 7.497, 5.883], [9.977, 5.489, 16.234], [9.177, 9.542, 11.46], [1.045, 3.868, 6.034], [2.506, 2.739, 10.057], [9.166, 0.664, 8.829], [3.33, 0.616, 7.389], [4.938, 7.411, 8.927], [2.526, 7.176, 11.988], [4.761, 0.127, 6.849], [7.456, 0.446, 18.17], [4.82, 6.149, 12.809], [5.347, 4.935, 7.509], [6.438, 4.814, 11.117], [4.253, 4.158, 8.418], [7.92, 5.357, 13.206], [7.31, 9.97, 7.065], [1.252, 6.307, 9.866], [9.234, 8.042, 10.962], [4.71, 5.647, 6.193], [8.686, 3.373, 10.109], [0.608, 2.029, 7.839], [0.932, 1.259, 5.329], [1.085, 0.546, 10.05], [3.703, 7.352, 7.871], [4.933, 2.788, 10.573], [5.804, 9.42, 7.133], [5.973, 2.859, 12.962], [7.741, 5.659, 11.644], [8.168, 1.87, 6.684], [0.025, 1.421, 9.218], [9.794, 10.191, 6.56], [10.129, 4.25, 15.177], [7.545, 2.483, 10.832], [1.17, 4.944, 12.243], [0.265, 6.257, 5.44], [1.03, 7.616, 7.512], [5.348, 8.243, 6.065], [2.071, 10.156, 6.982], [5.714, 8.797, 8.637], [7.937, 3.423, 7.057], [10.091, 2.601, 10.255], [8.584, 0.428, 7.307], [2.616, 1.103, 10.305], [3.782, 3.726, 9.897], [1.154, 6.344, 11.5], [6.418, 3.913, 6.88], [10.377, 4.962, 6.347], [2.784, 7.264, 5.455], [5.026, 8.728, 13.845], [3.541, 5.031, 10.784], [8.972, 4.743, 10.954], [4.553, 7.433, 10.47], [0.256, 6.779, 8.678], [6.227, 3.214, 11.4], [7.827, 7.181, 11.163], [2.973, 2.084, 6.759], [9.63, 7.722, 9.375], [0.846, 8.879, 5.113], [10.338, 7.208, 11.861], [8.918, 4.305, 6.102], [5.967, 8.504, 15.086], [3.494, -0.253, 23.38], [10.114, 6.745, 21.917], [5.98, 1.495, 21.617], [0.602, 4.963, 19.282], [5.977, 4.994, 21.624], [4.616, 6.856, 19.729], [0.797, 2.145, 13.637], [8.942, 2.571, 17.223], [3.47, 0.433, 14.632], [-0.076, 6.914, 15.62], [0.728, 8.493, 21.624], [2.156, 3.598, 19.416], [0.726, 4.996, 21.63], [3.506, 10.012, 16.42], [0.795, 9.388, 13.706], [2.201, 1.496, 23.009], [5.722, 1.415, 18.715], [8.742, 3.244, 23.385], [8.703, 1.5, 21.421], [1.438, -0.292, 16.931], [9.865, -0.259, 19.631], [3.456, 1.502, 21.425], [6.843, 0.995, 15.13], [10.113, 3.245, 21.914], [2.758, 1.686, 19.474], [9.421, 9.102, 17.196], [9.005, 1.755, 19.087], [7.282, 3.951, 17.381], [5.978, 8.494, 21.621], [7.277, 8.009, 18.587], [5.438, 2.812, 17.081], [3.454, 8.493, 21.428], [3.492, 3.244, 23.383], [8.7, 4.994, 21.428], [2.2, 4.994, 23.013], [2.728, 8.162, 19.486], [4.296, 3.885, 14.69], [0.51, 8.822, 15.605], [2.199, 8.493, 23.012], [7.934, -0.28, 16.265], [8.742, -0.252, 23.375], [8.741, 6.745, 23.387], [7.448, 8.493, 23.009], [9.934, 6.607, 19.777], [10.116, -0.255, 21.908], [6.301, 3.244, 23.434], [3.451, 4.994, 21.427], [7.45, 1.496, 23.005], [3.491, 6.744, 23.382], [4.866, -0.254, 21.91], [6.303, -0.253, 23.435], [1.051, 3.243, 23.441], [3.896, 4.918, 19.218], [7.448, 4.994, 23.012], [3.794, 8.43, 17.872], [5.627, 7.328, 17.906], [1.053, -0.254, 23.435], [1.051, 6.747, 23.444], [6.3, 6.745, 23.437], [2.074, -0.248, 19.63], [9.973, 3.353, 19.833], [4.866, 0.036, 19.841], [4.863, 3.244, 21.909], [8.702, 8.491, 21.426], [4.586, 2.985, 19.727], [7.232, 2.823, 19.127], [0.728, 1.497, 21.621], [4.863, 6.743, 21.911], [0.617, 1.404, 18.389], [9.154, 8.302, 19.086], [8.645, 2.228, 13.334], [0.838, 8.488, 18.625], [7.145, 3.769, 15.31], [9.675, 0.284, 15.29], [3.902, 3.452, 16.343], [3.017, 0.701, 11.812], [10.003, 3.991, 13.109], [0.504, 4.952, 17.376], [7.561, 8.751, 14.955], [3.001, 9.216, 13.299], [5.922, 5.361, 14.356], [8.508, 5.5, 16.945], [0.293, 2.215, 16.037], [2.437, 2.58, 15.907], [2.202, 6.234, 19.422], [3.746, 1.097, 17.81], [9.92, 0.375, 13.035], [5.606, 9.457, 16.422], [3.452, 4.818, 17.308], [2.534, 8.542, 15.388], [2.964, 2.25, 13.681], [5.901, 5.328, 18.127], [7.174, 2.389, 14.232]]}, "notes_on_the_results": {"known_limit": "Where our DFT code holds a lanthanide's 4f shell in the core, it uses pslibrary's PAW files with an added f projector. That projector was set by agreement with VASP, so a repeat in VASP isn't wholly independent. "}, "run_times": ["melt and quench of 2 cells with the learned potential PET-MAD, 64 runs (165 atoms): 2,125 to 6,753 s each on 4 vCPUs (AMD EPYC, Intel Xeon).", "r²SCAN relaxation in our DFT code, 128 runs (165 atoms): 125 to 867 s each on 16 vCPUs (AMD EPYC, Intel Xeon).", "HSE06 single point in our DFT code, 4 runs (165 atoms): 452 to 1,089 s each on 16 vCPUs (AMD EPYC, Intel Xeon)."]}